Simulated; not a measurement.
{"formula": "CdGaBr5", "space_group": "C2/c", "property": "refractive index and optical absorption", "method": {"name": "r²SCAN+rVV10 by independent particles, moved to HSE06's gap, without excitons, local fields, phonons or spin–orbit coupling", "program": "dft", "known_error": "In our tests on 54 crystals with direct gaps over 1.2 eV, it missed the refractive index measured below the gap by 3% on average, while Abbe numbers were about a quarter too high, and absorption near the edge was often only half the measured."}, "notes": ["The onsets share the error of HSE06's gap. In our tests on 31 oxides and halides of Zn, Cd, Ga, In, Ge, Sn or Sb, HSE06's gap was nearly always narrower than the measured one, by 0.55 eV on average.", "The remaining notes are on the crystal's structure and ground state.", "The gap of a halide in r²SCAN+rVV10 is typically 25 to 35% too narrow, by our tests."], "structure": {"cell": {"a": 10.271, "b": 9.99, "c": 9.99, "beta": 117.84}, "sites": [["Cd", "4a", 0, 0, 0], ["Ga", "4e", 0, 0.4038, 0.25], ["Br", "4e", 0, 0.9078, 0.25], ["Br", "8f", 0.0238, 0.2825, 0.4595], ["Br", "8f", 0.1975, 0.4436, 0.8387]], "relaxed_in": "r²SCAN+rVV10", "starting_structure": "a calculated one from the Alexandria database"}, "values": {"refractive_index_at_long_wavelengths": 1.93, "electronic_permittivity": 3.71, "refractive_index_at_589_nm": 2.0, "refractive_index_at_589_nm_by_polarisation": {"at 15° from a": 1.97, "along b": 1.98, "at 13° from c": 2.04}, "birefringence_at_long_wavelengths": 0.063, "birefringence_at_589_nm": 0.069, "abbe_number": 18, "onset_of_direct_absorption_at_1_per_μm_eV": 3.26, "onset_above_band_gap_eV": 0.31, "onset_of_direct_absorption_at_10_per_μm_eV": 4.28, "direct_absorption_at_589_nm_per_μm": 0, "efficiency_of_an_ideal_solar_cell_0.5_μm_thick_by_direct_absorption_percent": 2.3}, "ground_state": {"method": "r²SCAN+rVV10", "program": "dft", "energy_above_hull_meV_per_atom": 73, "magnetic_order": "none"}, "notes_on_the_results": {"notes": ["Every transition is moved up by 0.66 eV, which makes the least direct gap 2.96 eV, as in HSE06. That is also its band gap.", "The transition across r²SCAN+rVV10's least direct gap, at Γ, is forbidden or nearly so: its Kane energy 2|p|²/m is under 0.01 eV. The first transition at that point whose mean Kane energy is 1 eV or more lies 0.46 eV higher.", "Direct absorption that is under 1 per μm, but can still matter in a thick piece, begins at the least direct gap of 2.96 eV.", "Some polarisation reaches 1 per μm at 3.17 eV, and at 3.44 eV all of them do, a spread of 0.27 eV. The first polarisation lies nearly perpendicular to the bc plane and the last at 6° from c, 88° apart.", "Up to 10 eV, the mean ε₂, smoothed by 0.1 eV, has peaks of 3.0 at 6.0 eV and 4.8 at 8.1 eV.", "Sunlight (AM1.5G) offers 2.1 mA/cm² above the band gap of 2.96 eV, of which a film 500 nm thick on a mirror, with no reflection at its front, absorbs 1.0. With only the radiative loss of a perfect absorber with that gap, a film's efficiency would be 2.3%."]}, "run_times": {"this_property": ["HSE06 single point with band energies (14 atoms, 30 k-points, bands at 5 k-points): 41 s on 16 vCPUs (Intel Xeon).", "r²SCAN+rVV10 single point with independent-particle optics (14 atoms, 36 k-points, 18-point k-mesh for the optics, 147 bands, k·p interpolation between the k-points): 1.8 min on 4 vCPUs (Intel Xeon).", "r²SCAN+rVV10 single point with independent-particle optics (14 atoms, 36 k-points, 1 k-point for the optics, 28 empty bands): 46 s on 4 vCPUs (Intel Xeon).", "Together these used 21 vCPU-minutes."]}}